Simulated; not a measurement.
{"material": "amorphous In₆₄Sn₁₈Zn₁₃Si₅ oxide", "nominal_atomic_percent": {"In": 25.1, "O": 60.78, "Si": 1.96, "Sn": 7.06, "Zn": 5.1}, "how_its_cells_were_made": "The learned potential PET-MAD-S 1.6 cooled 6 melts of about 100 atoms (starting temperature 2900 to 3600 K) at 63 to 240 K/ps, with its pressure corrected to DFT's, to 45% of their starting temperature, and then to 300 K in a few ps. VASP, in r²SCAN+rVV10 without spin, then relaxed each glass's atoms and volume at 0 K. Springs kept the hot anions from pairing. So fast a quench leaves more disorder than a real glass has, and the composition may really crystallise or unmix.", "cell": "Number 2 of 6. One cell's values scatter about the glass's.", "atoms_in_the_cell": {"In": 24, "O": 59, "Si": 2, "Sn": 7, "Zn": 5}, "structure": {"method": "A learned potential's quench, last relaxed in r²SCAN+rVV10 by our DFT code.", "cubic_cell_side_angstrom": 10.824, "positions_angstrom": {"In": [[7.81, 1.33, 10.49], [7.42, 0.78, 4.27], [2.28, 0.39, 3.84], [10.58, 3.73, 0.94], [2.07, 1.03, 0.54], [8.89, 6.42, 2.29], [2.48, 4.1, 9.19], [1.38, 6.06, 2.96], [8.59, 7.15, 9.65], [3.31, 6.07, 5.94], [10.33, 0.48, 5.66], [5.92, 4.42, 8.37], [9.59, 4.06, 8.21], [10.7, 1.17, 8.87], [4.02, 3.93, 1.07], [2.64, 10.02, 7.61], [10.04, 0.45, 1.86], [7.52, 3.93, 5.62], [6.93, 9.18, 1.68], [6.85, 10.16, 7.83], [1.03, 7.09, 8.11], [4.54, 1.03, 9.17], [7.41, 3.72, 2.11], [3.82, 9.01, 0.28]], "O": [[9.36, 2.45, 2.29], [4.25, 5.02, 4.38], [5.27, 7.67, 4.62], [10.33, 6.92, 3.82], [7.87, 8.09, 3.42], [2.36, 4.53, 6.96], [3.13, 5.63, 1.85], [8.23, 9.02, 8.86], [9.85, 6.16, 7.97], [7.0, 5.85, 9.49], [8.78, 2.11, 5.22], [4.82, 7.75, 9.64], [3.33, 10.64, 1.98], [0.59, 3.11, 8.22], [8.79, 4.82, 0.9], [5.55, 3.5, 6.33], [6.54, 2.71, 3.93], [2.75, 7.15, 4.07], [3.98, 1.9, 0.19], [0.21, 6.23, 1.22], [3.27, 1.85, 5.23], [3.24, 2.36, 8.24], [2.94, 10.47, 9.73], [4.13, 2.53, 2.7], [3.29, 7.88, 7.44], [6.05, 8.18, 7.24], [4.8, 5.95, 7.48], [9.12, 8.34, 5.96], [9.2, 10.71, 3.75], [4.71, 10.52, 7.5], [1.66, 3.28, 0.19], [9.42, 2.62, 9.97], [3.04, 9.9, 5.34], [6.82, 10.05, 5.65], [10.64, 7.76, 9.97], [0.6, 9.86, 4.49], [0.21, 0.39, 10.71], [5.79, 5.18, 1.86], [6.51, 2.24, 1.0], [1.03, 6.77, 6.04], [2.0, 8.12, 0.73], [9.99, 4.38, 5.88], [8.35, 10.61, 0.93], [7.72, 3.66, 7.7], [5.57, 10.33, 0.31], [1.71, 6.06, 9.77], [1.22, 0.73, 7.2], [0.68, 2.15, 5.05], [5.13, 7.86, 1.59], [8.48, 4.65, 3.68], [9.3, 0.34, 7.48], [6.61, 1.14, 8.87], [0.78, 9.03, 7.56], [7.86, 7.5, 0.78], [1.05, 1.18, 2.39], [7.77, 6.08, 5.83], [6.04, 10.68, 3.06], [0.59, 4.17, 2.95], [4.45, 4.46, 9.9]], "Si": [[0.98, 7.1, 0.07], [4.8, 7.47, 8.06]], "Sn": [[10.08, 3.29, 4.1], [4.66, 3.1, 4.59], [7.1, 7.91, 5.37], [4.55, 6.55, 3.01], [9.83, 6.37, 5.82], [1.96, 2.56, 6.65], [5.04, 0.94, 1.68]], "Zn": [[1.68, 8.46, 5.19], [9.76, 9.26, 7.78], [9.72, 8.86, 4.05], [4.88, 9.74, 5.52], [6.0, 6.47, 0.2]]}}, "density": {"method": "The volume that VASP's r²SCAN+rVV10 gave after the learned potential's quench.", "known_error": "It was 4% from the measured density (root mean square) in 45 oxide glasses and dense films.", "g_per_cm3": 6.43}, "thermal_conductivity": {"method": "Calculated by the harmonic theory of Allen and Feldman, in r²SCAN+rVV10 without spin, by our plane-wave PAW DFT code. That relaxed the cell's atoms again at its volume, to 0.003 eV/Å, and found its force constants by perturbation theory, at 500 eV and Γ. They were interpolated to 4×4×4 wavevectors, with the long-ranged forces of the Born charges. A mode's diffusivity sums its couplings to the others by the heat flux, and we gave that sum's delta function a Gaussian's standard deviation of 1.1 meV, which is four spacings of the lower half of the modes. The modes have Bose–Einstein statistics, and the structure is frozen at every temperature. Anharmonicity, the long free paths of sound waves, any electrons' heat and a film's interfaces are left out.", "known_error": "It usually reads low, and it failed its check on films. For about 55 bulk oxide glasses at room temperature, it gave a median 0.8 of the measured value, and 0.65 to 1.1 for eight in ten. About a quarter of those were measured as diffusivities, which we multiplied by our own heat capacities. For 19 oxide and nitride films the median was 0.8 too, but that range was 0.5 to 1.6, and it predicted the changes between one laboratory's films no better than assuming none. In–Zn and In–Ga–Zn oxides read 0.45 to 0.75, and no oxide of Hf or Zr could be checked. Other temperatures are nearly unchecked, and the cold values can be much lower still, as Si₃N₄'s was at 100 K.", "at_300_k_w_per_m_k": 0.738, "along_x_y_and_z_at_300_k_w_per_m_k": [0.792, 0.709, 0.712], "by_temperature_w_per_m_k": {"100 K": 0.413, "150 K": 0.543, "200 K": 0.633, "250 K": 0.695, "300 K": 0.738, "400 K": 0.789, "500 K": 0.817, "600 K": 0.833}}, "dielectric_response": {"method": "Perturbation theory in r²SCAN+rVV10 by our DFT code, on a shifted 2×2×2 mesh, with the ions' part from the harmonic modes at Γ. One soft mode can dominate that part in a cell.", "known_error": "These weren't themselves checked against measurements. In 356 oxide cells both constants were a median 2% above those of a method in VASP, whose static constant erred by about 25% against measured oxides. That one was 1.6 to 1.8 times too high for five of nine films with much La or Zr, and only 0.4 to 0.6 of the four highest measured constants, those of Nb₂O₅, SrTa₂O₆, LaLuO₃ and a bismuth borate.", "electronic_dielectric_constant": 4.29, "static_dielectric_constant": 14.4, "mean_born_charges_e": {"In": 3.27, "O": -2.09, "Si": 3.34, "Sn": 3.95, "Zn": 2.14}}, "notes_on_the_results": {"remarks": ["1 of the 6 melts showed Bragg peaks at first, and ended amorphous only when cooled again, faster."]}, "run_times": ["r²SCAN+rVV10 relaxation, perturbation theory with a field and Allen–Feldman sums in our DFT code (97 atoms): 712 s on 16 vCPUs (AMD EPYC)."]}